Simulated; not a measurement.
{"formula": "BaLaCuO2(BO3)", "space_group": "P4bm", "property": "magnetic ground state among collinear orders", "method": {"name": "r²SCAN", "program": "dft", "known_error": "On insulators without a U in our tests, it told rightly whether a magnet has a net moment or is an antiferromagnet in 124 of 135, missed measured ordered moments by 0.4 μB on average, and gave an order to 9 of 22 that really have none."}, "notes": ["The moments are spins alone, and a site's is that within a sphere whose radius is about 0.4 of its atom's shortest bond."], "caution": "Some of these results are doubtful; see the notes after them.", "values": {"magnetic_order": "antiferromagnetic", "kind_of_order_is_decided_in_this_method": true, "net_moment_μB_per_formula_unit": 0.0, "site_moments_μB": {"Cu": [0.51, -0.51]}, "list_of_orders": [{"order": "spins opposed in all of the Cu–Cu pairs at 3.93 Å, none at 5.56 Å and all at 7.56 Å", "energy_meV_per_magnetic_atom": -72}, {"order": "the ground state's order (spins opposed in all of the Cu–Cu pairs at 3.93 Å, none at 5.56 Å and none at 7.56 Å)", "energy_meV_per_magnetic_atom": -72}, {"order": "spins opposed in half of the Cu–Cu pairs at 3.93 Å, half at 5.56 Å and none at 7.56 Å", "energy_meV_per_magnetic_atom": -16.5}, {"order": "spins opposed in half of the Cu–Cu pairs at 3.93 Å, half at 5.56 Å and all at 7.56 Å", "energy_meV_per_magnetic_atom": -16.5}, {"order": "parallel spins (0.2 μB on Cu)", "energy_meV_per_magnetic_atom": 0}]}, "structure": {"cell": {"a": 5.564, "c": 7.543}, "sites": [["Ba", "2a", 0, 0, 0], ["La", "2a", 0, 0, 0.495], ["Cu", "2b", 0.5, 0, 0.2656], ["B", "2b", 0.5, 0, 0.7664], ["O", "2b", 0.5, 0, 0.9501], ["O", "4c", 0.1541, 0.6541, 0.6789], ["O", "4c", 0.2518, 0.7518, 0.2838]], "relaxed_in": "r²SCAN", "starting_structure": "a measured one from the Crystallography Open Database"}, "ground_state": {"method": "r²SCAN", "program": "dft", "energy_above_hull_meV_per_atom": 0}, "notes_on_the_results": {"notes": ["By their coarse meshes of k-points, the list's energies can be several meV off.", "Spins are opposed in all of the Cu–Cu pairs at 3.93 Å and in none at 5.56 Å. The spins form alternating (100) layers, 2.8 Å apart. The pairs that O bridges at over 140° are Cu–O–Cu at 3.93 Å (172°), all opposed.", "This is the lowest state found from nine collinear starts. The list's distances and energies, per Cu, are from rougher runs with fewer k-points, on the structure relaxed from parallel spins. With the two compared states relaxed and with the full k-points, this state lies 80 meV per Cu below the state without moments. The list leaves out further states, from +6.5 up. In the list, the state at 0 is a metal.", "Without a U, the gap in r²SCAN of a compound with moments on an open d shell can be several times too narrow."]}}